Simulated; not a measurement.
{"series": "Metals through graphene with a trivacancy", "what_changes": "the metal", "about": "These values are gathered from the members' own records, and the series may have further members that aren't given here. A pair of members is compared in the methods that have both. The methods disagree on it if two put it in opposite orders, each by more than any stated margin, and it's otherwise too close to tell if one is within that margin. Signs are counted likewise. A percentage is null where the mean size is within the margin. Agreement between methods doesn't show that they're right.", "quantities": [{"quantity": "the barrier for one neutral atom to pass through, from where it lands on the upper face (0 where it falls into the opening; a low one can hide a deep trap, as it leaves out the energy to get away), in eV", "methods_and_checks": ["Plane-wave PAW DFT in our DFT code, on a neutral, free-standing sheet. r²SCAN+rVV10 (in TaS₂ and NbS₂, rev-vdW-DF2) relaxed the minima and paths, which the learned potential PET-MAD-S 1.6 proposed, and the other functionals are single points at its structures. The barriers are unchecked, as we found no measured one for a metal's passage through a known opening. Against related measurements, mostly on supported sheets or bulk crystals, r²SCAN+rVV10 missed two of our marks. Taking a top under the free atom's energy plus 0.3 eV as passable, it gave 4 of 5 reported outcomes (3 of them inferred with DFT's help), but not the only one that was blocked, Au at bilayer silica. For K on graphene it gave a binding 46% (0.46 eV) stronger, and a height just over 7% lower, than those on graphite, against marks of 25% and 7%. It met our marks on 6 bond lengths in graphene's holes (1.2% off on average; 4 are EXAFS fits of N-doped carbon powders) and on adatoms' sites and magnetism (5 of 6 right, but not Co's site). The search can miss a lower path or minimum. A second one, with other random starts and twice the effort, moved 5 of 58 random cases' barriers by over 0.1 eV: one down by 0.4 eV (53%), and four up by 8 to 14%. Another learned potential led DFT to a barrier over 0.1 eV lower in 2 of 27 (by 4 to 5%), and to such a deeper minimum in 1 of 28 (by 7% of its binding). Cells about twice as large moved 10 barriers by 0.05 eV on average (1.5% of their mean, but 45% of the smallest), and their binding energies by up to 7%, though the cases that depend most on the k-mesh weren't among them. In 4 cases VASP, on the same structures, differed by up to 0.02 eV in the barrier (at most 8%) and up to 0.13 eV in the binding energy (29% of that one)."], "members": [{"member": "Li", "note": "In r²SCAN+rVV10 the opening holds the atom 1.8 eV more tightly than the perfect sheet does, so getting away costs more than passing.", "r²SCAN+rVV10": 0.3, "HSE06+rVV10": 0.33, "rev-vdW-DF2": 0.38, "RPBE": 0.49}, {"member": "Na", "r²SCAN+rVV10": 1.77, "HSE06+rVV10": 1.95, "rev-vdW-DF2": 2.13, "RPBE": 2.36}, {"member": "Mg", "note": "In r²SCAN+rVV10 the opening holds the atom 3.1 eV more tightly than the perfect sheet does, so getting away costs more than passing.", "r²SCAN+rVV10": 0.19, "HSE06+rVV10": 0.38, "rev-vdW-DF2": 0.38, "RPBE": 0.53}, {"member": "Al", "note": "In r²SCAN+rVV10 the opening holds the atom 5.3 eV more tightly than the perfect sheet does, so getting away costs more than passing.", "r²SCAN+rVV10": 0.1, "HSE06+rVV10": 0.04, "rev-vdW-DF2": 0.18, "RPBE": 0.27}, {"member": "K", "r²SCAN+rVV10": 4.42, "HSE06+rVV10": 4.61, "rev-vdW-DF2": 4.33, "RPBE": 4.8}, {"member": "Ca", "note": "In r²SCAN+rVV10 the opening holds the atom 3.6 eV more tightly than the perfect sheet does, so getting away costs more than passing.", "r²SCAN+rVV10": 1.86, "HSE06+rVV10": 2.04, "rev-vdW-DF2": 2.06, "RPBE": 2.28}, {"member": "Sc", "note": "In r²SCAN+rVV10 the opening holds the atom 5.8 eV more tightly than the perfect sheet does, so getting away costs more than passing.", "r²SCAN+rVV10": 0.08, "HSE06+rVV10": 0.04, "rev-vdW-DF2": 0.12, "RPBE": 0.17}, {"member": "Ti", "note": "From above the atom relaxes as far as it does from below, so no barrier was found on the way in. What holds it back is the depth of its minimum. In r²SCAN+rVV10 the opening holds the atom 6.7 eV more tightly than the perfect sheet does, so getting away costs more than passing.", "r²SCAN+rVV10": 0.0}, {"member": "V", "note": "From above the atom relaxes as far as it does from below, so no barrier was found on the way in. What holds it back is the depth of its minimum. In r²SCAN+rVV10 the opening holds the atom 6.4 eV more tightly than the perfect sheet does, so getting away costs more than passing.", "r²SCAN+rVV10": 0.0}, {"member": "Cr", "note": "From above the atom relaxes as far as it does from below, so no barrier was found on the way in. What holds it back is the depth of its minimum. In r²SCAN+rVV10 the opening holds the atom 5.4 eV more tightly than the perfect sheet does, so getting away costs more than passing.", "r²SCAN+rVV10": 0.0}, {"member": "Mn", "note": "From above the atom relaxes as far as it does from below, so no barrier was found on the way in. What holds it back is the depth of its minimum. In r²SCAN+rVV10 the opening holds the atom 5.4 eV more tightly than the perfect sheet does, so getting away costs more than passing.", "r²SCAN+rVV10": 0.0}, {"member": "Fe", "note": "From above the atom relaxes as far as it does from below, so no barrier was found on the way in. What holds it back is the depth of its minimum. In r²SCAN+rVV10 the opening holds the atom 5.8 eV more tightly than the perfect sheet does, so getting away costs more than passing.", "r²SCAN+rVV10": 0.0}, {"member": "Co", "note": "A negative barrier means that those single points put the top's structure under the landing's, so that they show no barrier at that structure. In r²SCAN+rVV10 the opening holds the atom 5.5 eV more tightly than the perfect sheet does, so getting away costs more than passing.", "r²SCAN+rVV10": 0.01, "HSE06+rVV10": 0.04, "rev-vdW-DF2": 0.0, "RPBE": -0.01}, {"member": "Ni", "note": "From above the atom relaxes as far as it does from below, so no barrier was found on the way in. What holds it back is the depth of its minimum. In r²SCAN+rVV10 the opening holds the atom 5.7 eV more tightly than the perfect sheet does, so getting away costs more than passing.", "r²SCAN+rVV10": 0.0}, {"member": "Cu", "note": "From above the atom relaxes as far as it does from below, so no barrier was found on the way in. What holds it back is the depth of its minimum. In r²SCAN+rVV10 the opening holds the atom 5.0 eV more tightly than the perfect sheet does, so getting away costs more than passing.", "r²SCAN+rVV10": 0.0}, {"member": "Zn", "note": "From above the atom relaxes as far as it does from below, so no barrier was found on the way in. What holds it back is the depth of its minimum. In r²SCAN+rVV10 the opening holds the atom 2.8 eV more tightly than the perfect sheet does, so getting away costs more than passing.", "r²SCAN+rVV10": 0.0}, {"member": "Ga", "note": "A trap lies on the path, out of which the atom has to climb about 2.0 eV in r²SCAN+rVV10, more than the barrier from above. In r²SCAN+rVV10 the opening holds the atom 4.2 eV more tightly than the perfect sheet does, so getting away costs more than passing. The highest band stopped early, with forces of up to 0.05 eV/Å, though its top had settled.", "r²SCAN+rVV10": 0.14, "HSE06+rVV10": 0.22, "rev-vdW-DF2": 0.28, "RPBE": 0.38}, {"member": "Sr", "note": "In r²SCAN+rVV10 the cell's moment is 0 μB at the upper landing and 2 at the top, so the barrier assumes that the spin changes freely on the way. In r²SCAN+rVV10 the opening holds the atom 3.4 eV more tightly than the perfect sheet does, so getting away costs more than passing. At the top an electronic state lies 0.08 eV under the one that the band followed. Its energy is given, though the structure isn't that state's own saddle.", "r²SCAN+rVV10": 2.76, "HSE06+rVV10": 3.1, "rev-vdW-DF2": 3.0, "RPBE": 3.3}, {"member": "Y", "note": "In r²SCAN+rVV10 the opening holds the atom 5.6 eV more tightly than the perfect sheet does, so getting away costs more than passing.", "r²SCAN+rVV10": 0.68, "HSE06+rVV10": 0.72, "rev-vdW-DF2": 0.69, "RPBE": 0.74}, {"member": "Zr", "note": "A negative barrier means that those single points put the top's structure under the landing's, so that they show no barrier at that structure. In r²SCAN+rVV10 the opening holds the atom 7.2 eV more tightly than the perfect sheet does, so getting away costs more than passing.", "r²SCAN+rVV10": 0.03, "HSE06+rVV10": -0.01, "rev-vdW-DF2": 0.07, "RPBE": 0.1}, {"member": "Nb", "note": "In r²SCAN+rVV10 the opening holds the atom 7.9 eV more tightly than the perfect sheet does, so getting away costs more than passing.", "r²SCAN+rVV10": 0.0, "HSE06+rVV10": 0.0, "rev-vdW-DF2": 0.01, "RPBE": 0.02}, {"member": "Mo", "note": "In r²SCAN+rVV10 the opening holds the atom 7.5 eV more tightly than the perfect sheet does, so getting away costs more than passing. The finer k-mesh moved r²SCAN+rVV10's barrier from 0.22 to 0.27 eV, so it probably depends on the cell's size too.", "r²SCAN+rVV10": 0.27, "HSE06+rVV10": 0.25, "rev-vdW-DF2": 0.38, "RPBE": 0.42}, {"member": "Ru", "note": "In r²SCAN+rVV10 the opening holds the atom 6.7 eV more tightly than the perfect sheet does, so getting away costs more than passing.", "r²SCAN+rVV10": 0.24, "HSE06+rVV10": 0.08, "rev-vdW-DF2": 0.51, "RPBE": 0.56}, {"member": "Pd", "note": "From above the atom relaxes as far as it does from below, so no barrier was found on the way in. What holds it back is the depth of its minimum. In r²SCAN+rVV10 the opening holds the atom 4.6 eV more tightly than the perfect sheet does, so getting away costs more than passing.", "r²SCAN+rVV10": 0.0}, {"member": "Ag", "note": "A trap lies on the path, out of which the atom has to climb about 1.2 eV in r²SCAN+rVV10, more than the barrier from above. In r²SCAN+rVV10 the opening holds the atom 3.2 eV more tightly than the perfect sheet does, so getting away costs more than passing.", "r²SCAN+rVV10": 0.02, "HSE06+rVV10": 0.05, "rev-vdW-DF2": 0.04, "RPBE": 0.1}, {"member": "Cd", "note": "A trap lies on the path, out of which the atom has to climb about 0.4 eV in r²SCAN+rVV10, more than the barrier from above. In r²SCAN+rVV10 the opening holds the atom 1.2 eV more tightly than the perfect sheet does, so getting away costs more than passing.", "r²SCAN+rVV10": 0.05, "HSE06+rVV10": 0.15, "rev-vdW-DF2": 0.09, "RPBE": 0.19}, {"member": "In", "note": "A trap lies on the path, out of which the atom has to climb about 0.8 eV in r²SCAN+rVV10, more than the barrier from above. In r²SCAN+rVV10 the opening holds the atom 2.4 eV more tightly than the perfect sheet does, so getting away costs more than passing.", "r²SCAN+rVV10": 0.51, "HSE06+rVV10": 0.63, "rev-vdW-DF2": 0.77, "RPBE": 0.92}, {"member": "Sn", "note": "In r²SCAN+rVV10 the opening holds the atom 4.2 eV more tightly than the perfect sheet does, so getting away costs more than passing.", "r²SCAN+rVV10": 0.75, "HSE06+rVV10": 0.61, "rev-vdW-DF2": 1.0, "RPBE": 1.14}, {"member": "Sb", "note": "In r²SCAN+rVV10 the opening holds the atom 5.0 eV more tightly than the perfect sheet does, so getting away costs more than passing.", "r²SCAN+rVV10": 1.67, "HSE06+rVV10": 1.61, "rev-vdW-DF2": 2.09, "RPBE": 2.34}, {"member": "Cs", "r²SCAN+rVV10": 5.93, "HSE06+rVV10": 6.08, "rev-vdW-DF2": 5.78, "RPBE": 6.31}, {"member": "Hf", "note": "A negative barrier means that those single points put the top's structure under the landing's, so that they show no barrier at that structure. In r²SCAN+rVV10 the opening holds the atom 8.0 eV more tightly than the perfect sheet does, so getting away costs more than passing.", "r²SCAN+rVV10": 0.02, "HSE06+rVV10": -0.01, "rev-vdW-DF2": 0.07, "RPBE": 0.09}, {"member": "W", "note": "In r²SCAN+rVV10 the opening holds the atom 9.2 eV more tightly than the perfect sheet does, so getting away costs more than passing. The finer k-mesh moved r²SCAN+rVV10's barrier from 0.16 to 0.22 eV, so it probably depends on the cell's size too.", "r²SCAN+rVV10": 0.22, "HSE06+rVV10": 0.24, "rev-vdW-DF2": 0.33, "RPBE": 0.36}, {"member": "Re", "note": "In r²SCAN+rVV10 the opening holds the atom 9.3 eV more tightly than the perfect sheet does, so getting away costs more than passing.", "r²SCAN+rVV10": 0.25, "HSE06+rVV10": 0.12, "rev-vdW-DF2": 0.36, "RPBE": 0.38}, {"member": "Ir", "note": "From above the atom relaxes as far as it does from below, so no barrier was found on the way in. What holds it back is the depth of its minimum. In r²SCAN+rVV10 the opening holds the atom 8.5 eV more tightly than the perfect sheet does, so getting away costs more than passing.", "r²SCAN+rVV10": 0.0}, {"member": "Pt", "note": "From above the atom relaxes as far as it does from below, so no barrier was found on the way in. What holds it back is the depth of its minimum. In r²SCAN+rVV10 the opening holds the atom 7.0 eV more tightly than the perfect sheet does, so getting away costs more than passing.", "r²SCAN+rVV10": 0.0}, {"member": "Au", "note": "From above the atom relaxes as far as it does from below, so no barrier was found on the way in. What holds it back is the depth of its minimum. In r²SCAN+rVV10 the opening holds the atom 4.6 eV more tightly than the perfect sheet does, so getting away costs more than passing.", "r²SCAN+rVV10": 0.0}, {"member": "Pb", "note": "In r²SCAN+rVV10 the opening holds the atom 3.4 eV more tightly than the perfect sheet does, so getting away costs more than passing.", "r²SCAN+rVV10": 1.5, "HSE06+rVV10": 1.47, "rev-vdW-DF2": 2.02, "RPBE": 2.35}, {"member": "Bi", "note": "In r²SCAN+rVV10 the opening holds the atom 4.1 eV more tightly than the perfect sheet does, so getting away costs more than passing.", "r²SCAN+rVV10": 2.62, "HSE06+rVV10": 2.61, "rev-vdW-DF2": 2.94, "RPBE": 3.2}], "agreement": {"margin": 0.1, "all methods": {"on_each_member's_sign": {"agree": 17, "disagree": 0, "too_close_to_tell": 9}, "on_each_pair's_order": {"agree": 246, "disagree": 7, "too_close_to_tell": 72}}, "HSE06+rVV10 against r²SCAN+rVV10": {"on_each_member's_sign": {"agree": 17, "disagree": 0, "too_close_to_tell": 9}, "on_each_pair's_order": {"agree": 253, "disagree": 0, "too_close_to_tell": 72}, "mean_difference": 0.0369, "mean_absolute_difference_as_percent_of_the_mean_size": 9.1, "mean_absolute_difference_in_changes_between_members_as_percent_of_their_mean_size": 9.5}, "rev-vdW-DF2 against r²SCAN+rVV10": {"on_each_member's_sign": {"agree": 18, "disagree": 0, "too_close_to_tell": 8}, "on_each_pair's_order": {"agree": 264, "disagree": 0, "too_close_to_tell": 61}, "mean_difference": 0.139, "mean_absolute_difference_as_percent_of_the_mean_size": 15.6, "mean_absolute_difference_in_changes_between_members_as_percent_of_their_mean_size": 12.6}, "RPBE against r²SCAN+rVV10": {"on_each_member's_sign": {"agree": 18, "disagree": 0, "too_close_to_tell": 8}, "on_each_pair's_order": {"agree": 263, "disagree": 1, "too_close_to_tell": 61}, "mean_difference": 0.285, "mean_absolute_difference_as_percent_of_the_mean_size": 28.2, "mean_absolute_difference_in_changes_between_members_as_percent_of_their_mean_size": 18.0}}}, {"quantity": "the atom's binding energy in the deepest minimum that was found at the opening with the sheet's atoms in their places, from the free atom (positive where it binds), in eV", "methods_and_checks": ["Plane-wave PAW DFT in our DFT code, on a neutral, free-standing sheet. r²SCAN+rVV10 (in TaS₂ and NbS₂, rev-vdW-DF2) relaxed the minima and paths, which the learned potential PET-MAD-S 1.6 proposed, and the other functionals are single points at its structures. The barriers are unchecked, as we found no measured one for a metal's passage through a known opening. Against related measurements, mostly on supported sheets or bulk crystals, r²SCAN+rVV10 missed two of our marks. Taking a top under the free atom's energy plus 0.3 eV as passable, it gave 4 of 5 reported outcomes (3 of them inferred with DFT's help), but not the only one that was blocked, Au at bilayer silica. For K on graphene it gave a binding 46% (0.46 eV) stronger, and a height just over 7% lower, than those on graphite, against marks of 25% and 7%. It met our marks on 6 bond lengths in graphene's holes (1.2% off on average; 4 are EXAFS fits of N-doped carbon powders) and on adatoms' sites and magnetism (5 of 6 right, but not Co's site). The search can miss a lower path or minimum. A second one, with other random starts and twice the effort, moved 5 of 58 random cases' barriers by over 0.1 eV: one down by 0.4 eV (53%), and four up by 8 to 14%. Another learned potential led DFT to a barrier over 0.1 eV lower in 2 of 27 (by 4 to 5%), and to such a deeper minimum in 1 of 28 (by 7% of its binding). Cells about twice as large moved 10 barriers by 0.05 eV on average (1.5% of their mean, but 45% of the smallest), and their binding energies by up to 7%, though the cases that depend most on the k-mesh weren't among them. In 4 cases VASP, on the same structures, differed by up to 0.02 eV in the barrier (at most 8%) and up to 0.13 eV in the binding energy (29% of that one)."], "members": [{"member": "Li", "r²SCAN+rVV10": 3.22, "HSE06+rVV10": 3.29, "rev-vdW-DF2": 3.27, "RPBE": 2.96}, {"member": "Na", "r²SCAN+rVV10": 2.42, "HSE06+rVV10": 2.44, "rev-vdW-DF2": 2.39, "RPBE": 2.07}, {"member": "Mg", "r²SCAN+rVV10": 3.2, "HSE06+rVV10": 3.13, "rev-vdW-DF2": 2.76, "RPBE": 2.24}, {"member": "Al", "r²SCAN+rVV10": 6.39, "HSE06+rVV10": 6.56, "rev-vdW-DF2": 5.81, "RPBE": 5.06}, {"member": "K", "r²SCAN+rVV10": 2.81, "HSE06+rVV10": 2.78, "rev-vdW-DF2": 2.51, "RPBE": 2.12}, {"member": "Ca", "r²SCAN+rVV10": 4.79, "HSE06+rVV10": 4.62, "rev-vdW-DF2": 4.43, "RPBE": 3.79}, {"member": "Sc", "r²SCAN+rVV10": 7.4, "HSE06+rVV10": 7.16, "rev-vdW-DF2": 6.97, "RPBE": 5.99}, {"member": "Ti", "r²SCAN+rVV10": 8.16, "HSE06+rVV10": 7.98, "rev-vdW-DF2": 8.3, "RPBE": 7.34}, {"member": "V", "r²SCAN+rVV10": 7.5, "HSE06+rVV10": 7.03, "rev-vdW-DF2": 7.71, "RPBE": 6.68}, {"member": "Cr", "r²SCAN+rVV10": 5.8, "HSE06+rVV10": 5.36, "rev-vdW-DF2": 6.01, "RPBE": 5.04}, {"member": "Mn", "r²SCAN+rVV10": 5.8, "HSE06+rVV10": 5.34, "rev-vdW-DF2": 5.54, "RPBE": 4.67}, {"member": "Fe", "r²SCAN+rVV10": 6.48, "HSE06+rVV10": 5.78, "rev-vdW-DF2": 6.28, "RPBE": 5.3}, {"member": "Co", "r²SCAN+rVV10": 6.34, "HSE06+rVV10": 5.74, "rev-vdW-DF2": 6.24, "RPBE": 5.22}, {"member": "Ni", "r²SCAN+rVV10": 6.89, "HSE06+rVV10": 6.13, "rev-vdW-DF2": 6.78, "RPBE": 5.74}, {"member": "Cu", "r²SCAN+rVV10": 5.65, "HSE06+rVV10": 5.08, "rev-vdW-DF2": 4.91, "RPBE": 4.04}, {"member": "Zn", "r²SCAN+rVV10": 2.92, "HSE06+rVV10": 2.83, "rev-vdW-DF2": 2.0, "RPBE": 1.19}, {"member": "Ga", "note": "The highest band stopped early, with forces of up to 0.05 eV/Å, though its top had settled.", "r²SCAN+rVV10": 5.19, "HSE06+rVV10": 5.39, "rev-vdW-DF2": 4.55, "RPBE": 3.73}, {"member": "Sr", "note": "At the top an electronic state lies 0.08 eV under the one that the band followed. Its energy is given, though the structure isn't that state's own saddle.", "r²SCAN+rVV10": 4.64, "HSE06+rVV10": 4.57, "rev-vdW-DF2": 4.23, "RPBE": 3.6}, {"member": "Y", "r²SCAN+rVV10": 7.34, "HSE06+rVV10": 7.36, "rev-vdW-DF2": 6.86, "RPBE": 5.84}, {"member": "Zr", "r²SCAN+rVV10": 9.1, "HSE06+rVV10": 9.51, "rev-vdW-DF2": 9.03, "RPBE": 7.9}, {"member": "Nb", "r²SCAN+rVV10": 9.12, "HSE06+rVV10": 9.29, "rev-vdW-DF2": 9.25, "RPBE": 7.94}, {"member": "Mo", "note": "The finer k-mesh moved r²SCAN+rVV10's barrier from 0.22 to 0.27 eV, so it probably depends on the cell's size too.", "r²SCAN+rVV10": 7.75, "HSE06+rVV10": 7.84, "rev-vdW-DF2": 8.18, "RPBE": 6.83}, {"member": "Ru", "r²SCAN+rVV10": 8.13, "HSE06+rVV10": 7.69, "rev-vdW-DF2": 8.56, "RPBE": 7.19}, {"member": "Rh", "r²SCAN+rVV10": 7.48, "HSE06+rVV10": 7.09, "rev-vdW-DF2": 7.69, "RPBE": 6.33}, {"member": "Pd", "r²SCAN+rVV10": 6.12, "HSE06+rVV10": 5.62, "rev-vdW-DF2": 5.68, "RPBE": 4.4}, {"member": "Ag", "r²SCAN+rVV10": 3.45, "HSE06+rVV10": 3.24, "rev-vdW-DF2": 2.89, "RPBE": 1.66}, {"member": "Cd", "r²SCAN+rVV10": 1.34, "HSE06+rVV10": 1.27, "rev-vdW-DF2": 0.44, "RPBE": -0.59}, {"member": "In", "r²SCAN+rVV10": 3.35, "HSE06+rVV10": 3.59, "rev-vdW-DF2": 2.31, "RPBE": 1.24}, {"member": "Sn", "r²SCAN+rVV10": 4.62, "HSE06+rVV10": 4.75, "rev-vdW-DF2": 4.45, "RPBE": 3.52}, {"member": "Sb", "r²SCAN+rVV10": 5.12, "HSE06+rVV10": 5.45, "rev-vdW-DF2": 5.12, "RPBE": 4.12}, {"member": "Cs", "r²SCAN+rVV10": 3.03, "HSE06+rVV10": 3.04, "rev-vdW-DF2": 2.72, "RPBE": 2.25}, {"member": "Hf", "r²SCAN+rVV10": 9.66, "HSE06+rVV10": 9.77, "rev-vdW-DF2": 9.04, "RPBE": 7.99}, {"member": "W", "note": "The finer k-mesh moved r²SCAN+rVV10's barrier from 0.16 to 0.22 eV, so it probably depends on the cell's size too.", "r²SCAN+rVV10": 9.79, "HSE06+rVV10": 9.96, "rev-vdW-DF2": 9.93, "RPBE": 8.58}, {"member": "Re", "r²SCAN+rVV10": 9.45, "HSE06+rVV10": 9.32, "rev-vdW-DF2": 9.29, "RPBE": 8.07}, {"member": "Ir", "r²SCAN+rVV10": 9.69, "HSE06+rVV10": 9.67, "rev-vdW-DF2": 9.73, "RPBE": 8.31}, {"member": "Pt", "r²SCAN+rVV10": 8.74, "HSE06+rVV10": 8.63, "rev-vdW-DF2": 8.42, "RPBE": 7.09}, {"member": "Au", "r²SCAN+rVV10": 5.12, "HSE06+rVV10": 5.12, "rev-vdW-DF2": 4.31, "RPBE": 3.01}, {"member": "Pb", "r²SCAN+rVV10": 3.87, "HSE06+rVV10": 4.1, "rev-vdW-DF2": 3.99, "RPBE": 3.18}, {"member": "Bi", "r²SCAN+rVV10": 4.24, "HSE06+rVV10": 4.59, "rev-vdW-DF2": 4.37, "RPBE": 3.35}], "agreement": {"margin": 0.1, "all methods": {"on_each_member's_sign": {"agree": 38, "disagree": 1}, "on_each_pair's_order": {"agree": 673, "disagree": 41, "too_close_to_tell": 27}}, "HSE06+rVV10 against r²SCAN+rVV10": {"on_each_member's_sign": {"agree": 39, "disagree": 0}, "on_each_pair's_order": {"agree": 703, "disagree": 9, "too_close_to_tell": 29}, "mean_difference": -0.103, "mean_absolute_difference_as_percent_of_the_mean_size": 4.1, "mean_absolute_difference_in_changes_between_members_as_percent_of_their_mean_size": 12.6}, "rev-vdW-DF2 against r²SCAN+rVV10": {"on_each_member's_sign": {"agree": 39, "disagree": 0}, "on_each_pair's_order": {"agree": 696, "disagree": 16, "too_close_to_tell": 29}, "mean_difference": -0.235, "mean_absolute_difference_as_percent_of_the_mean_size": 5.9, "mean_absolute_difference_in_changes_between_members_as_percent_of_their_mean_size": 15.9}, "RPBE against r²SCAN+rVV10": {"on_each_member's_sign": {"agree": 38, "disagree": 1}, "on_each_pair's_order": {"agree": 691, "disagree": 20, "too_close_to_tell": 30}, "mean_difference": -1.21, "mean_absolute_difference_as_percent_of_the_mean_size": 20.3, "mean_absolute_difference_in_changes_between_members_as_percent_of_their_mean_size": 18.1}}}]}